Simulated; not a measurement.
{"formula": "Pd3Au2In2", "space_group": "C2/m", "property": "Bader charges", "method": {"name": "r²SCAN, with Bader's analysis of the density", "program": "our DFT code", "known_error": "In our tests on over 100 crystals, our DFT code's and VASP's mean charges of an element differed by 0.01 e in the median, and by about 0.3 e at most, in perchlorates, where our DFT code's match a calculation with all the electrons."}, "notes": ["Sites are numbered by element in the order of the structure's list, and are given only where an element's atoms differ by 0.05 e or more.", "A Bader charge is not an oxidation state: in a salt it's usually smaller, and in an alloy it also counts how the atoms share the space.", "Our own script averages the atoms' charges, and gives any maximum of the density on a bond between two like atoms of a non-metal or metalloid to those atoms.", "Electrons between the atoms, as in an electride, count as an atom's unless the density has a maximum there.", "The values leave out spin–orbit coupling."], "structure": {"cell": {"a": 9.058, "b": 4.083, "c": 6.617, "beta": 100.39}, "sites": [["Pd", "2a", 0, 0, 0], ["Pd", "4i", 0.135, 0, 0.4285], ["Au", "4i", 0.4168, 0, 0.2786], ["In", "4i", 0.2966, 0, 0.826]], "relaxed_in": "r²SCAN", "starting_structure": "a calculated one from the Alexandria database"}, "values": {"mean_charges_e": {"Pd": -0.24, "Au": -0.45, "In": 0.81}, "charges_of_unlike_sites_e": {"Pd1": -0.33, "Pd2": -0.2}, "mean_basin_volumes_Å3": {"Pd": 16.8, "Au": 19.5, "In": 15.5}}, "ground_state": {"method": "r²SCAN", "program": "our DFT code", "energy_above_hull_meV_per_atom": 74, "magnetic_order": "none"}, "run_times": {"this_property": ["Our DFT code, r²SCAN single point with Bader charges (7 atoms, 784 k-points): 22 s on 16 vCPUs (Intel Xeon)."]}}